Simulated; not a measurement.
{"formula": "TlPa(BO3)2", "space_group": "C2/c", "property": "effective masses", "method": {"name": "r²SCAN without spin–orbit coupling or phonons, as the bare bands' conductivity masses, averaged over each edge's carriers at 300 K", "program": "The DFT code and BoltzTraP2 26.3.1"}, "notes": ["A carrier's mass is the harmonic mean over directions.", "The distance to the next band is the least at one k-point, among the states within 0.1 eV of the edge.", "A density-of-states mass gives the effective density of states at 300 K, and can lie under the conductivity mass where a band isn't parabolic.", "Values are capped at 50 mₑ. A heavier mass is only rough, and the interpolation's noise can make it far too light.", "In reality an actinide's 5f bands are much changed by spin–orbit coupling and by correlation, which are left out, so the figures for any edge that is made of them are only a rough guide.", "Coordinates of k are in the reciprocal axes of the conventional cell.", "The remaining notes are on the crystal's structure and ground state.", "Few compounds of Pa have been made, so a missing competing phase is likelier than usual.", "Where empty 5f levels set the gap, that in r²SCAN can be far narrower than a hybrid functional's, and we haven't tested it against measurement.", "With spin–orbit coupling a gap in r²SCAN is usually too narrow, so it needn't be nearer the real one than the gap without."], "caution": "Some of these results are doubtful; see the notes after them.", "structure": {"cell": {"a": 8.77, "b": 10.065, "c": 6.974, "beta": 104.6}, "sites": [["Tl", "4e", 0, 0.1041, 0.25], ["Pa", "4e", 0, 0.6747, 0.25], ["B", "8f", 0.2018, 0.3929, 0.2073], ["O", "8f", 0.0902, 0.3227, 0.0695], ["O", "8f", 0.1591, 0.1674, 0.7], ["O", "8f", 0.1744, 0.4772, 0.7479]], "relaxed_in": "r²SCAN", "starting_structure": "a calculated one from the Alexandria database"}, "values": {"electron_mass_mₑ": "over 50", "electron_masses_by_direction_mₑ": {"along b": "over 50", "along c": "over 50", "normal to the bc plane": "over 50"}, "electron_density_of_states_mass_mₑ": 27, "effective_density_of_conduction_states_at_300_K_per_cm3": 3.6e+21, "conduction_bottom_at": "zone-boundary point k = (0, 1, 0)", "distance_to_the_next_conduction_band_eV": 0.0, "hole_mass_mₑ": 4.9, "hole_masses_by_direction_mₑ": {"at 3° from c": 4.1, "at 3° from the normal to the bc plane": 4.5, "along b": 6.8}, "hole_density_of_states_mass_mₑ": 8.4, "effective_density_of_valence_states_at_300_K_per_cm3": 6.1e+20, "valence_top_at": "zone-boundary point k = (0.5, 0.5, 0)", "distance_to_the_next_valence_band_eV": 0.03}, "ground_state": {"method": "r²SCAN", "program": "dft", "energy_above_hull_meV_per_atom": 42, "magnetic_order": "none"}, "notes_on_the_results": {"notes": ["Electrons, whose edge lies at the zone-boundary point k = (0, 1, 0): 130 mₑ along b, 140 along c and 160 normal to the bc plane, with a harmonic mean of 140. Their density-of-states mass, with all bands and valleys, is 27.5 mₑ. At the edge's own wavevector, the next band lies 0.04 eV higher. Among the states within 0.1 eV of the edge, that vertical distance falls to zero.", "HSE06 puts the valence top at zone-boundary point k = (0, 1, 0), so the holes' masses may differ from these."], "on_the_method": {"known_error": "We have no test on bands as narrow as its electrons' and holes', whose masses depend strongly on the functional, and whose real carriers often hop as small polarons."}}, "run_times": {"this_property": ["r²SCAN single point with band energies, 5 runs (20 atoms, 36 k-points): from 11 s (bands at 52 k-points) to 16 s (bands at 33 k-points) on 16 vCPUs, summing to 63 s.", "r²SCAN single point with band energies (20 atoms, 36 k-points, bands at 1 k-point): 19 s on 4 vCPUs (Intel Xeon).", "BoltzTraP2, band interpolation and Boltzmann transport (20 atoms, 12 bands, 339 irreducible k-points): 7 s on 4 vCPUs (Intel Xeon).", "Together these used 19 vCPU-minutes."]}}